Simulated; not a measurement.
{"material": "amorphous Zr₀.₇Sr₀.₃O₁.₂₄N₀.₃₁ on GaN", "family": "amorphous insulators on GaN and silicon carbide", "design": {"channel": "GaN", "host": "Zr", "guest": "Sr", "share": 0.3, "nitrogen": 0.2}, "what": "one cell of amorphous Zr₀.₇Sr₀.₃O₁.₂₄N₀.₃₁", "formula": "Sr12Zr28N12O50", "method": "Quenched from the melt with the learned potential PET-MAD, which also gave the vibrations, and relaxed with its cell in r²SCAN (our DFT code). The gap with vibrations is from one snapshot, so its difference from the gap at rest is noisy. A gap is at Γ. It passes over one filled level for every 20 anions, and up to as many empty ones that are spread over fewer than ten atoms. The optical permittivity is from r²SCAN in VASP.", "check_against_measurements": {"summary": "Barriers for holes were compared with 18 photoemission values from three groups, mostly of simple oxides on GaN. A change of insulator within one group's values was 0.63 eV off, against 1.03 eV for predicting no change, but among the metal oxides alone it was hardly better than predicting no change. Barriers for electrons failed the same check (1.6 eV off, no better than no change), and oxynitrides, the interface's own dipole and the other properties are unchecked.", "properties": {"barrier for holes": {"bar": "missed, with an error in a change of 0.63 eV, where 0.5 was allowed and predicting no change gives 1.03", "least_change_taken_as_resolved": "0.65 eV"}}, "failed": {"barrier for electrons": "an error in a change of 1.63 eV, against a bar of 0.50 and 1.60 for predicting no change"}}, "caveats": ["The hybrid's gaps of these glasses can miss those of real films by about 2 eV either way. Silica's is 9.9 eV against a measured 8.9 (Afanas'ev and Stesmans, 2000), and MgO's barriers on GaN are 2.3 eV for holes and 0.1 for electrons, against a measured 1.2 and 2.8 (Supardan and colleagues, 2019)."], "caution": "Some of these results are doubtful; see the notes after them.", "quench_ps": 13.8, "partly_crystallised": false, "density_g_cm3": 4.83, "optical_permittivity_zz": 4.379, "gap_ev": {"r2scan": 3.275, "hse06": 4.11, "dielectric_dependent_pbe0": 4.682, "dielectric_dependent_pbe0_with_vibrations": 4.324}, "cations": {"Sr": {"anions_around": 6.25, "median_bond_angstrom": 2.589}, "Zr": {"anions_around": 5.821, "median_bond_angstrom": 2.125}}, "largest_force_left_ev_angstrom": 0.037, "structure_from_learned_potential": {"lattice_angstrom": [[11.636, 0.0, 0.0], [0.0, 11.636, 0.0], [0.0, 0.0, 11.636]], "sites_fractional": [["O", 0.3507, 0.7411, 0.3271], ["Sr", 0.3253, 0.0524, 0.5911], ["Zr", 0.8935, 0.4933, 0.5811], ["O", 0.9993, 0.5072, 0.2053], ["Sr", 0.6198, 0.5269, 0.3555], ["O", 0.4036, 0.2183, 0.9099], ["O", 0.9444, 0.3885, 0.7182], ["Sr", 0.3291, 0.0804, 0.0458], ["O", 0.52, 0.0049, 0.6914], ["O", 0.0252, 0.0371, 0.2454], ["Zr", 0.0569, 0.9042, 0.1338], ["O", 0.8557, 0.1473, 0.8421], ["O", 0.9634, 0.8923, 0.8158], ["O", 0.3692, 0.4058, 0.2125], ["Zr", 0.3899, 0.4107, 0.5694], ["Zr", 0.6168, 0.5989, 0.0593], ["O", 0.6696, 0.0984, 0.3964], ["N", 0.4975, 0.3089, 0.4651], ["Zr", 0.1956, 0.7958, 0.3695], ["N", 0.0216, 0.7534, 0.2407], ["O", 0.6831, 0.717, 0.4111], ["Zr", 0.6088, 0.941, 0.0471], ["O", 0.4353, 0.5566, 0.4575], ["Zr", 0.0784, 0.6219, 0.0951], ["N", 0.2513, 0.5158, 0.6789], ["O", 0.6736, 0.9682, 0.2161], ["O", 0.1384, 0.3316, 0.815], ["O", 0.2132, 0.2289, 0.2479], ["O", 0.4493, 0.7388, 0.7327], ["O", 0.6965, 0.5859, 0.902], ["Zr", 0.1073, 0.3337, 0.3684], ["Zr", 0.8466, 0.4065, 0.237], ["Zr", 0.1354, 0.8577, 0.8546], ["N", 0.7596, 0.5935, 0.6588], ["O", 0.2128, 0.9137, 0.2287], ["O", 0.2093, 0.6942, 0.8449], ["O", 0.849, 0.5133, 0.3933], ["Zr", 0.1485, 0.6071, 0.5723], ["O", 0.2806, 0.4011, 0.4121], ["Zr", 0.3815, 0.494, 0.06], ["Zr", 0.3229, 0.3318, 0.8138], ["O", 0.6307, 0.7696, 0.0887], ["O", 0.9846, 0.1734, 0.6458], ["O", 0.7389, 0.5534, 0.1728], ["O", 0.4957, 0.1867, 0.225], ["Zr", 0.1236, 0.5129, 0.8209], ["Sr", 0.6236, 0.2742, 0.0957], ["O", 0.1903, 0.9518, 0.7309], ["Zr", 0.3688, 0.6057, 0.8052], ["Zr", 0.3295, 0.557, 0.3182], ["Sr", 0.0135, 0.9735, 0.6056], ["O", 0.3532, 0.0912, 0.3717], ["Zr", 0.773, 0.7411, 0.5479], ["Zr", 0.6544, 0.4904, 0.7654], ["N", 0.7058, 0.8868, 0.8807], ["Zr", 0.8305, 0.2393, 0.6903], ["O", 0.4609, 0.9623, 0.1556], ["O", 0.9472, 0.6821, 0.51], ["Zr", 0.6623, 0.2579, 0.4668], ["Zr", 0.171, 0.0754, 0.3376], ["N", 0.1326, 0.198, 0.4673], ["N", 0.2977, 0.2733, 0.6469], ["O", 0.9512, 0.2888, 0.3059], ["N", 0.4762, 0.4573, 0.7341], ["Zr", 0.5259, 0.0282, 0.3027], ["Sr", 0.5867, 0.1612, 0.8176], ["O", 0.5162, 0.9444, 0.4557], ["O", 0.8271, 0.3051, 0.101], ["Sr", 0.3774, 0.7794, 0.118], ["O", 0.2363, 0.752, 0.5415], ["Zr", 0.1078, 0.2962, 0.6297], ["Sr", 0.4585, 0.7535, 0.5189], ["Zr", 0.8412, 0.9906, 0.9104], ["Sr", 0.8693, 0.6945, 0.8473], ["Sr", 0.928, 0.3299, 0.9299], ["Zr", 0.5524, 0.8675, 0.7875], ["O", 0.7219, 0.3398, 0.8071], ["O", 0.0265, 0.6089, 0.7058], ["N", 0.2809, 0.4765, 0.9173], ["O", 0.7758, 0.3612, 0.5602], ["Sr", 0.7743, 0.7903, 0.2357], ["O", 0.703, 0.3314, 0.3074], ["N", 0.6971, 0.1507, 0.6197], ["Zr", 0.9922, 0.6151, 0.351], ["N", 0.1632, 0.6087, 0.381], ["N", 0.0593, 0.4355, 0.5159], ["O", 0.0117, 0.5317, 0.9576], ["O", 0.2449, 0.6052, 0.1376], ["Sr", 0.8372, 0.1147, 0.2232], ["O", 0.4801, 0.5968, 0.1916], ["O", 0.8942, 0.9555, 0.0722], ["O", 0.4452, 0.6396, 0.9658], ["O", 0.6863, 0.0906, 0.0039], ["Zr", 0.3769, 0.2652, 0.326], ["O", 0.473, 0.9364, 0.9311], ["O", 0.6437, 0.8253, 0.6327], ["Zr", 0.659, 0.9927, 0.5522], ["O", 0.8178, 0.9134, 0.5252], ["O", 0.1693, 0.9507, 0.9972], ["O", 0.0389, 0.7637, 0.0068], ["O", 0.1591, 0.9466, 0.4562], ["O", 0.5399, 0.4393, 0.0211]]}, "structure_after_r2scan": {"lattice_angstrom": [[11.384, 0.091, -0.151], [0.091, 11.831, -0.073], [-0.151, -0.073, 11.678]], "sites_fractional": [["O", 0.3479, 0.7359, 0.3363], ["Sr", 0.3254, 0.0596, 0.5914], ["Zr", 0.8949, 0.4905, 0.5807], ["O", 0.9989, 0.5035, 0.2055], ["Sr", 0.621, 0.5274, 0.359], ["O", 0.4223, 0.2301, 0.9161], ["O", 0.9568, 0.389, 0.7222], ["Sr", 0.3328, 0.0798, 0.0246], ["O", 0.5232, 0.0049, 0.681], ["O", 0.0243, 0.0336, 0.2459], ["Zr", 0.0577, 0.8984, 0.1361], ["O", 0.8525, 0.1467, 0.8393], ["O", 0.9628, 0.8938, 0.8105], ["O", 0.3677, 0.4065, 0.2118], ["Zr", 0.3909, 0.4094, 0.5712], ["Zr", 0.6164, 0.6025, 0.06], ["O", 0.6695, 0.0983, 0.3922], ["N", 0.4969, 0.3076, 0.4655], ["Zr", 0.1915, 0.7942, 0.3769], ["N", 0.0156, 0.75, 0.2419], ["O", 0.6807, 0.7144, 0.4156], ["Zr", 0.61, 0.9402, 0.0418], ["O", 0.436, 0.5544, 0.4626], ["Zr", 0.0719, 0.6188, 0.0938], ["N", 0.2451, 0.5133, 0.6825], ["O", 0.6761, 0.9701, 0.21], ["O", 0.1489, 0.3225, 0.8166], ["O", 0.2069, 0.2261, 0.2512], ["O", 0.4633, 0.7292, 0.7378], ["O", 0.6988, 0.5867, 0.9056], ["Zr", 0.1033, 0.3267, 0.3715], ["Zr", 0.8404, 0.4055, 0.2348], ["Zr", 0.1377, 0.8651, 0.8548], ["N", 0.7557, 0.5923, 0.6566], ["O", 0.2122, 0.9061, 0.2378], ["O", 0.2119, 0.7093, 0.8307], ["O", 0.8482, 0.5093, 0.3949], ["Zr", 0.1435, 0.6133, 0.5789], ["O", 0.2783, 0.4001, 0.4094], ["Zr", 0.3767, 0.4999, 0.0643], ["Zr", 0.3359, 0.3394, 0.8165], ["O", 0.6259, 0.7717, 0.09], ["O", 0.9897, 0.1739, 0.6482], ["O", 0.7408, 0.5598, 0.1773], ["O", 0.4926, 0.1864, 0.2199], ["Zr", 0.1132, 0.4958, 0.8156], ["Sr", 0.607, 0.2728, 0.082], ["O", 0.1945, 0.9642, 0.7402], ["Zr", 0.361, 0.6138, 0.8103], ["Zr", 0.3261, 0.5543, 0.3236], ["Sr", 0.0146, 0.9781, 0.6052], ["O", 0.3583, 0.093, 0.3693], ["Zr", 0.776, 0.7392, 0.551], ["Zr", 0.6543, 0.4936, 0.7669], ["N", 0.707, 0.8823, 0.882], ["Zr", 0.8338, 0.2399, 0.6894], ["O", 0.4577, 0.964, 0.1465], ["O", 0.9504, 0.6765, 0.5109], ["Zr", 0.6648, 0.2562, 0.4621], ["Zr", 0.1735, 0.0718, 0.3379], ["N", 0.1367, 0.1943, 0.4706], ["N", 0.3078, 0.2746, 0.6509], ["O", 0.9463, 0.2856, 0.3012], ["N", 0.4745, 0.4569, 0.7369], ["Zr", 0.5244, 0.0296, 0.2964], ["Sr", 0.5927, 0.157, 0.8098], ["O", 0.5236, 0.9359, 0.4419], ["O", 0.815, 0.3077, 0.0974], ["Sr", 0.3772, 0.7794, 0.1337], ["O", 0.2323, 0.7541, 0.5509], ["Zr", 0.1135, 0.2941, 0.6311], ["Sr", 0.463, 0.7515, 0.521], ["Zr", 0.8411, 0.992, 0.9073], ["Sr", 0.8713, 0.6963, 0.8502], ["Sr", 0.9179, 0.3309, 0.9332], ["Zr", 0.5543, 0.8688, 0.7824], ["O", 0.7271, 0.3439, 0.8055], ["O", 0.0176, 0.6034, 0.7073], ["N", 0.2752, 0.4821, 0.918], ["O", 0.7782, 0.3587, 0.5599], ["Sr", 0.768, 0.7927, 0.2468], ["O", 0.6976, 0.334, 0.3057], ["N", 0.7031, 0.1491, 0.6142], ["Zr", 0.9891, 0.6114, 0.348], ["N", 0.1613, 0.6099, 0.391], ["N", 0.0595, 0.4286, 0.5173], ["O", 0.0059, 0.5304, 0.9542], ["O", 0.2398, 0.6058, 0.1444], ["Sr", 0.8342, 0.1163, 0.2119], ["O", 0.4797, 0.5968, 0.1977], ["O", 0.8993, 0.96, 0.0656], ["O", 0.437, 0.6449, 0.9733], ["O", 0.689, 0.0872, 0.0005], ["Zr", 0.3758, 0.2664, 0.322], ["O", 0.4748, 0.951, 0.9182], ["O", 0.6486, 0.8294, 0.6323], ["Zr", 0.6612, 0.9911, 0.546], ["O", 0.8213, 0.9089, 0.521], ["O", 0.172, 0.947, 0.0048], ["O", 0.0414, 0.7612, 0.0072], ["O", 0.1634, 0.9493, 0.4599], ["O", 0.5385, 0.448, 0.0217]]}, "notes_on_the_results": {"known_limit": "Against 12 measured cases on GaN and SiC, ten of this method's conduction edges were within about 0.8 eV, as often high as low. MgO's was about 3 eV too low, and that of an oxide of Al and Ti 1.5 eV too high. So a change in the barrier for electrons between insulators was no better than predicting none. "}, "run_times": ["r²SCAN and HSE06 on the channel's crystal in our DFT code (4 atoms): 11 s on 16 vCPUs (Intel Xeon).", "melt, quench and vibrations of the glass with PET-MAD, 6 runs (102 atoms): 1,899 to 3,246 s each on 4 vCPUs (AMD EPYC).", "r²SCAN relaxation of the glass in our DFT code, 6 runs (102 atoms): 180 to 456 s each on 16 vCPUs (AMD EPYC, Intel Xeon).", "levels of the glass in our DFT code, once with HSE06 and twice with dielectric-dependent PBE0, 6 runs (102 atoms): 220 to 467 s each on 16 vCPUs (AMD EPYC, Intel Xeon).", "melt and quench of the insulator on the channel with PET-MAD, 10 runs (278 atoms): 698 to 2,138 s each on 16 vCPUs (AMD EPYC, Intel Xeon).", "r²SCAN relaxation of the stack in our DFT code, 10 runs (368 atoms): 412 to 1,129 s each on 16 vCPUs (AMD EPYC, Intel Xeon)."]}